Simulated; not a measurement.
{"formula": "Ge2SiSe4", "space_group": "P2_1/c", "property": "electronic permittivity and Born charges", "method": {"name": "HSE06 perturbation theory, with the ions held, on the structure from r²SCAN+rVV10", "program": "dft", "known_error": "In our tests of HSE06 on 19 crystals without moments, the electronic permittivity was typically 2% from the measured one, and at worst 35% too low."}, "notes": ["The indices and the reflectance, at normal incidence, hold well below the gap and above the vibrations, and the polarisability is by Clausius and Mossotti's relation. A single permittivity is a mean over directions, and the single index and the reflectance follow from the mean electronic permittivity. The principal indices are listed lowest first, and the birefringence is their spread.", "Tensors have x along a and y in the plane of a and b, and a Born tensor is that of the atom at its site's listed position, with a row for each direction of the field. An element's sites are numbered in the structure's order.", "The structure's stability wasn't tested in HSE06.", "The remaining notes are on the crystal's structure and ground state.", "The gap in r²SCAN+rVV10 is typically 20 to 30% too narrow, by our tests."], "caution": "Some of these results are doubtful; see the notes after them.", "values": {"electronic_permittivity": 7.78, "refractive_index": 2.79, "principal_refractive_indices": [2.534, 2.806, 3.008], "birefringence": 0.474, "reflectance_below_the_gap": 0.223, "electronic_polarisability_Å3_per_formula_unit": 29.9, "electronic_permittivity_tensor": [[9.0, 0, 0.23], [0, 6.42, 0], [0.23, 0, 7.92]], "born_charges_e": [{"site": "Ge1", "mean": 2.26, "tensor": [[3.73, -0.68, 0.47], [-0.59, 1.37, -0.46], [0.46, -0.78, 1.69]]}, {"site": "Ge2", "mean": 3.08, "tensor": [[4.1, -0.61, -0.24], [-0.44, 1.47, 0.08], [-0.19, -0.46, 3.68]]}, {"site": "Si", "mean": 2.26, "tensor": [[1.92, -0.04, 0.31], [0.12, 2.77, -1.37], [0.24, -1.98, 2.09]]}, {"site": "Se1", "mean": -1.86, "tensor": [[-2.03, -0.52, -0.62], [-0.31, -1.42, 0.13], [-0.3, -0.26, -2.13]]}, {"site": "Se2", "mean": -1.87, "tensor": [[-2.9, -0.18, 0.04], [-0.17, -1.34, 0.32], [-0.33, 0.65, -1.36]]}, {"site": "Se3", "mean": -2.11, "tensor": [[-2.87, 0.08, -0.28], [-0.1, -1.34, -0.74], [0.04, -0.41, -2.13]]}, {"site": "Se4", "mean": -1.76, "tensor": [[-1.95, -0.53, 0.32], [-0.27, -1.5, -0.06], [0.09, -0.06, -1.84]]}]}, "structure": {"cell": {"a": 7.988, "b": 7.311, "c": 12.986, "beta": 107.87}, "sites": [["Ge", "4e", 0.0508, 0.093, 0.352], ["Ge", "4e", 0.4347, 0.6051, 0.1228], ["Si", "4e", 0.3034, 0.7507, 0.8537], ["Se", "4e", 0.1194, 0.7099, 0.9573], ["Se", "4e", 0.237, 0.5181, 0.7322], ["Se", "4e", 0.2553, 0.4756, 0.2669], ["Se", "4e", 0.4093, 0.2198, 0.5456]], "relaxed_in": "r²SCAN+rVV10", "starting_structure": "a guess, made by putting other elements into another crystal's structure, and relaxing or resizing it with learned potentials"}, "ground_state": {"method": "r²SCAN+rVV10", "program": "dft", "energy_above_hull_meV_per_atom": 36, "magnetic_order": "none"}, "notes_on_the_results": {"notes": ["Those differ slightly, which adds to the error of any difference between the runs, and can by itself fail a check.", "The field's first k-mesh was too coarse, so HSE06's response is from a finer one."]}, "run_times": {"this_property": ["HSE06 single point (28 atoms, 9 k-points): 37 s on 16 vCPUs (AMD EPYC).", "HSE06 DFPT permittivity and Born charges with their ground state (28 atoms, 9 k-points): 36 min on 32 vCPUs (AMD EPYC).", "r²SCAN DFPT permittivity and Born charges with their ground state (28 atoms, 9 k-points): 4.3 min on 16 vCPUs (AMD EPYC).", "r²SCAN DFPT permittivity and Born charges with their ground state (28 atoms, 24 k-points, further k-points of its own for the field's response): 2.0 min on 16 vCPUs (AMD EPYC).", "HSE06 DFPT permittivity and Born charges with their ground state (28 atoms, 24 k-points, further k-points of its own for the field's response): 9.7 min on 32 vCPUs (AMD EPYC).", "Together these used 26 vCPU-hours."]}}